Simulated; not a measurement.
{"formula": "SrSbO2Br", "space_group": "Cmcm", "property": "spin–orbit splittings at the band edges", "method": {"name": "r²SCAN with spin–orbit coupling", "program": "dft", "known_error": "In our tests on 11 semiconductors with no atom heavier than tellurium, r²SCAN's split-off energies were typically 5% under the measured ones (in Carrier and Wei, arXiv:cond-mat/0403409), while its gaps are usually too narrow, and its spin splittings have had only one test against measurement (Sakano et al., arXiv:1205.3005)."}, "notes": ["The bands, and so the gap, were made self-consistent with spin–orbit coupling, with no atom moved.", "The crystal has an inversion, which with time reversal keeps every level twofold, so no band's spins are split.", "Coordinates of k are in the reciprocal axes of the conventional cell.", "The remaining notes are on the crystal's structure and ground state.", "The gap in r²SCAN is typically 20 to 30% too narrow, by our tests."], "values": {"r²SCAN_gap_without_the_coupling_eV": 3.38, "r²SCAN_gap_with_the_coupling_eV": 3.35, "valence_top_at": "near k = (0.52, 0.06, 0)", "conduction_bottom_at": "near k = (0.29, 0, 0)", "valence_spin_splitting_meV": 0, "valence_spin_splitting_coefficient_α_eV_Å": 0, "conduction_spin_splitting_meV": 0, "conduction_spin_splitting_coefficient_α_eV_Å": 0}, "structure": {"cell": {"a": 5.738, "b": 12.712, "c": 5.512}, "sites": [["Sr", "4c", 0, 0.113, 0.25], ["Sb", "4c", 0, 0.4279, 0.25], ["O", "8e", 0.2769, 0, 0], ["Br", "4c", 0, 0.7559, 0.25]], "relaxed_in": "r²SCAN", "starting_structure": "a calculated one, made by putting other elements into a structure from the Materials Project or the Crystallography Open Database and relaxing it with the learned potential PET-OMat"}, "ground_state": {"method": "r²SCAN", "program": "dft", "energy_above_hull_meV_per_atom": 0, "magnetic_order": "none"}, "notes_on_the_results": {"notes": ["Without the coupling, neither edge is a threefold level that lies clear of the other bands, so no split-off energy is given."]}, "run_times": {"this_property": ["r²SCAN+SOC single point with band energies (10 atoms, 48 k-points, with a search for the band edges over many further k-points): 11 s on 16 vCPUs (Intel Xeon)."]}}